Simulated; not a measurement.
{"formula": "Ba2Mn(BO3)2", "space_group": "R-3m", "property": "effective masses", "method": {"name": "r²SCAN+U without spin–orbit coupling or phonons, as the bare bands' conductivity masses, averaged over each edge's carriers at 300 K", "program": "The DFT code and BoltzTraP2 26.3.1", "known_error": "We have no test on magnets, whose masses depend strongly on the functional and the U."}, "notes": ["A carrier's mass is the harmonic mean over directions.", "The distance to the next band is the least at one k-point, among the states within 0.1 eV of the edge.", "The masses are averaged over magnetic domains.", "The moments are held in their order, which a real crystal may have lost at 300 K. Another order, even of nearly the same energy, can halve or double a heavy mass.", "These masses can depend strongly on the U, and with the same U two codes differed by a quarter in one of our tests. Real carriers in such a crystal may hop as small polarons, which are left out.", "The remaining notes are on the crystal's structure and ground state.", "In our tests on oxides of divalent Mn or Ni, the gap in r²SCAN with a U was mostly too narrow, by up to 1.8 eV.", "r²SCAN+U can choose the wrong magnetic order, or give one to a crystal that really has none."], "structure": {"cell": {"a": 5.419, "c": 16.797}, "sites": [["Ba", "6c", 0, 0, 0.2235], ["Mn", "3a", 0, 0, 0], ["B", "6c", 0, 0, 0.4133], ["O", "18h", 0.1476, 0.8524, 0.5871]], "relaxed_in": "r²SCAN+U (U = 1.7 eV on Mn)", "starting_structure": "a calculated one from the Open Quantum Materials Database"}, "values": {"electron_mass_mₑ": 0.49, "electron_masses_by_direction_mₑ": {"in the ab plane": 0.64, "along c": 0.34}, "electron_density_of_states_mass_mₑ": 0.5, "effective_density_of_conduction_states_at_300_K_per_cm3": 9e+18, "distance_to_the_next_conduction_band_of_its_spin_eV": 0.24, "hole_mass_mₑ": 2.1, "hole_masses_by_direction_mₑ": {"in the ab plane": 1.7, "along c": 3.3}, "hole_density_of_states_mass_mₑ": 3.7, "effective_density_of_valence_states_at_300_K_per_cm3": 1.8e+20, "distance_to_the_next_valence_band_of_its_spin_eV": 0.33}, "ground_state": {"method": "r²SCAN+U", "program": "dft", "energy_above_hull_meV_per_atom": 0, "magnetic_order": "antiferromagnetic"}, "notes_on_the_results": {"notes": ["The magnetic cell is twice as large as the crystal's primitive cell. That folds the bands, so the next band can be the same one, brought from another wavevector."]}, "run_times": {"this_property": ["r²SCAN+U single point with band energies, 5 runs (22 atoms, 160 k-points, spin-polarised): from 33 s (bands at 63 k-points) to 92 s (bands at 320 k-points) on 16 vCPUs, summing to 4.9 min.", "BoltzTraP2, band interpolation and Boltzmann transport (22 atoms, 10 bands, 573 irreducible k-points): 5 s on 4 vCPUs (AMD EPYC).", "Together these used 79 vCPU-minutes."]}}